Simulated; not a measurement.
{"molecule": "TiMe3", "what": "The cross section and rate for the ionisation of trimethyltitanium by electrons, with its polarisability, in the gas", "formula": "C3H9Ti", "ligands": {"Me": "methyl"}, "about": "Each species is calculated as one molecule in vacuum, in its lowest form found. Molecules are chosen to fill series, and some have never been made.", "series": ["The ions of MMe3, in the gas", "The ions of TiX3, in the gas", "The ions of TiCp₃₋ₙMeₙ, in the gas", "The ions of TiMeₙ, in the gas", "The ions of TiMe₃₋ₙFₙ, in the gas", "The ions of TiMe₃₋ₙClₙ, in the gas"], "method": {"structure": "The lowest form found of the neutral, a doublet, from starts that the learned potential OrbMol-v2 proposed. It was relaxed in ωB97X-D3(BJ), in PySCF.", "cross_section": "The binary-encounter-Bethe (BEB) model of Kim and Rudd (Phys. Rev. A 50, 3954), a formula with no fitted constant, on the binding and kinetic energies of Hartree–Fock orbitals from PySCF 2.15.1. Those are in def2-TZVP. The level with the largest share (63%) of the orbital that ωB97X-D3(BJ)'s ion lacks is moved to ωB97M-V's vertical ionisation energy, as is any that lies above that, and the others keep Hartree–Fock's energies, which are often too deep. The rates depend strongly on those levels, so they're rougher than the peak. It's the total over all the ions that a collision gives, but leaves out excitation followed by autoionisation. Orbitals of like energies are listed together. Atoms beyond Ne have that basis uncontracted, and SBKJC core potentials, after Huo and Kim (Chem. Phys. Lett. 319, 576). Ionisation from those cores is left out.", "on_G₀W₀'s_levels": "The same sum, on ωB97X-D3(BJ)'s orbitals in that basis, with their binding energies from PySCF's G₀W₀ (density-fitted, by analytic continuation), and with no level moved. Each estimates a band of the photoelectron spectrum, without spin–orbit coupling, though beyond about 20 eV a real band often breaks up into satellites. Levels that DFT puts deeper than 40 eV only keep DFT's energies, and are marked so. A level's make-up is Löwdin's, in the free atoms' orbitals. Each spin has levels of its own, which only roughly stand for the ion's multiplets.", "dipole_and_polarisability": "ωB97M-V without its VV10 term, in PySCF, with all electrons in x2c-TZVPPall and diffuse functions. The polarisability is the electronic part alone, from the dipole in small static fields."}, "checks_against_measurements": ["On 1 measured peak cross section of a transition metal's compound, BEB on Hartree–Fock's levels is off by 0.30 Å² (2.0%), but that is too few to judge. BEB on G₀W₀'s levels is off by 9.7%.", "The rates, and the cross sections away from the peak, aren't checked.", "On 23 measured first photoelectron bands of transition metals' compounds (mostly closed shells), G₀W₀ is off by a mean of 0.25 eV (2.6%) and at most 0.7 eV, which passes the limit of 5% that was set beforehand. Their deeper levels aren't checked.", "On 16 measured polarisabilities (of hydrides, halides, three metallocenes and OsO4), ωB97M-V is off by a mean of 0.31 Å³ (3.6%), which passes the limit of 6% that was set beforehand, as do its trends. It had no case like this one, so this counts as unchecked."], "vertical_ionisation_energy_eV": {"ωB97M-V": 7.43, "PBE0-D3(BJ)": 7.31, "r²SCAN-D4": 7.14, "B2GP-PLYP-D3(BJ)": 7.29, "CCSD(T)": 7.36}, "Hartree–Fock_orbitals_[binding_eV,kinetic_eV,electrons]": [[10.1, 43.5, 1, "moved to the ionisation energy"], [10.3, 38.7, 4], [11.3, 28.2, 1], [12.7, 80.4, 1], [14.2, 25.1, 6], [14.4, 24.4, 6], [24.3, 32.9, 6], [48.3, 66.3, 1], [49.4, 65.5, 2], [51.0, 66.1, 2], [52.0, 65.6, 1], [79.5, 37.2, 1], [81.4, 37.3, 1], [304.1, 435.9, 6]], "BEB_cross_section_Å²": {"8 eV": 0.0604, "10 eV": 0.283, "12 eV": 0.903, "15 eV": 2.26, "20 eV": 5.49, "30 eV": 9.66, "50 eV": 12.8, "70 eV": 13.4, "100 eV": 13.0, "200 eV": 10.2, "500 eV": 5.96, "1000 eV": 3.61}, "its_peak": {"eV": 71, "Å²": 13.4}, "BEB_rate_coefficient_for_Maxwellian_electrons_m³_per_s": {"kT = 2 eV": {"value": 5.2e-16, "with_the_methods'_highest_and_lowest_ionisation_energies": [5.2e-16, 5.9e-16]}, "kT = 3 eV": {"value": 3.5e-15, "with_the_methods'_highest_and_lowest_ionisation_energies": [3.5e-15, 3.7e-15]}, "kT = 5 eV": {"value": 2e-14, "with_the_methods'_highest_and_lowest_ionisation_energies": [2e-14, 2.1e-14]}, "kT = 10 eV": {"value": 9.9e-14, "with_the_methods'_highest_and_lowest_ionisation_energies": [9.9e-14, 1e-13]}}, "on_G₀W₀'s_levels": {"G₀W₀_levels_[binding_eV,kinetic_eV,electrons,make-up]": [[7.7, 74.3, 1, "66% Ti 3d"], [9.4, 44.5, 4, "68% C 2p, 22% Ti 3d"], [10.3, 29.7, 1, "73% C 2p"], [10.3, 44.2, 1, "60% C 2p, 23% Ti 3d"], [13.4, 25.9, 6, "57% C 2p, 38% H 1s"], [13.7, 25.0, 6, "57% C 2p, 38% H 1s"], [21.3, 33.8, 6, "52% C 2s, 41% H 1s"], [43.0, 65.0, 3, "99% Ti 3p", "DFT's"], [44.0, 65.2, 3, "99% Ti 3p", "DFT's"], [68.8, 36.9, 2, "96% Ti 3s", "DFT's"], [278.4, 435.5, 6, "99% C 1s", "DFT's"]], "BEB_cross_section_Å²": {"8 eV": 0.0222, "10 eV": 0.309, "12 eV": 1.15, "15 eV": 2.94, "20 eV": 6.41, "30 eV": 11.0, "50 eV": 14.3, "70 eV": 14.9, "100 eV": 14.3, "200 eV": 11.2, "500 eV": 6.54, "1000 eV": 3.95}, "its_peak": {"eV": 70, "Å²": 14.9}, "BEB_rate_coefficient_for_Maxwellian_electrons_m³_per_s": {"kT = 2 eV": 6e-16, "kT = 3 eV": 4.2e-15, "kT = 5 eV": 2.4e-14, "kT = 10 eV": 1.1e-13}, "agreement": "Its first level, at 7.66 eV, is 3% above ωB97M-V's vertical ionisation energy. Its peak is 11% above that on Hartree–Fock's levels, and its rate at kT = 3 eV is 19% above theirs."}, "in_ωB97M-V": {"dipole_moment_D": 1.0, "mean_polarisability_Å³": 12.6}, "atoms_in_ωB97X-D3(BJ)_Å": "Ti 0.000 0.000 0.000; C -0.807 -1.671 0.963; H -1.697 -1.368 1.549; H -1.129 -2.447 0.245; H -0.086 -2.127 1.665; C -0.336 0.208 -2.053; H -0.694 -0.733 -2.508; H -1.112 0.979 -2.227; H 0.576 0.526 -2.590; C 1.735 0.847 0.802; H 2.466 1.112 0.018; H 1.477 1.777 1.347; H 2.228 0.167 1.521", "run_times": ["ωB97X-D3(BJ) relaxations of a neutral species, with its vibrations, and its single points in four functionals and with spin–orbit coupling, and its ions at that structure, its Hartree–Fock orbitals and its dipole in small fields, in PySCF (13 atoms): 889 s on 4 vCPUs (Intel Xeon).", "ωB97X-D3(BJ) single points of a neutral and its cation, with the neutral's Hartree–Fock orbitals and G0W0 levels, in PySCF (13 atoms): 128 s on 4 vCPUs (AMD EPYC)."]}